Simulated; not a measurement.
{"molecule": "Sb(vinyl)2", "what": "The cross section and rate for the ionisation of divinylantimony by electrons, with its polarisability, in the gas", "formula": "C4H6Sb", "ligands": {"vinyl": "vinyl"}, "about": "Each species is calculated as one molecule in vacuum, in its lowest form found. Molecules are chosen to fill series, and some have never been made.", "series": ["The ions of M(vinyl)2, in the gas", "The ions of SbX2, in the gas", "The ions of Sb(vinyl)ₙ, in the gas"], "method": {"structure": "The lowest form found of the neutral, a doublet, from starts that the learned potential OrbMol-v2 proposed. It was relaxed in ωB97X-D3(BJ), in PySCF.", "cross_section": "The binary-encounter-Bethe (BEB) model of Kim and Rudd (Phys. Rev. A 50, 3954), a formula with no fitted constant, on the binding and kinetic energies of Hartree–Fock orbitals from PySCF 2.15.1. Those are in def2-TZVP. The level with the largest share (94%) of the orbital that ωB97X-D3(BJ)'s ion lacks is moved to ωB97M-V's vertical ionisation energy, as is any that lies above that, and the others keep Hartree–Fock's energies, which are often too deep. The rates depend strongly on those levels, so they're rougher than the peak. It's the total over all the ions that a collision gives, but leaves out excitation followed by autoionisation. Orbitals of like energies are listed together. Atoms beyond Ne have that basis uncontracted, and SBKJC core potentials, after Huo and Kim (Chem. Phys. Lett. 319, 576). Ionisation from those cores is left out.", "on_G₀W₀'s_levels": "The same sum, on ωB97X-D3(BJ)'s orbitals in that basis, with their binding energies from PySCF's G₀W₀ (density-fitted, by analytic continuation), and with no level moved. Each estimates a band of the photoelectron spectrum, without spin–orbit coupling, though beyond about 20 eV a real band often breaks up into satellites. Levels that DFT puts deeper than 40 eV only keep DFT's energies, and are marked so. A level's make-up is Löwdin's, in the free atoms' orbitals. Each spin has levels of its own, which only roughly stand for the ion's multiplets.", "dipole_and_polarisability": "ωB97M-V without its VV10 term, in PySCF, with all electrons in x2c-TZVPPall and diffuse functions. The polarisability is the electronic part alone, from the dipole in small static fields."}, "checks_against_measurements": ["On 13 measured peak cross sections of main-group molecules (etchants, CO2 and halides of Si, Ga, Ge and Sn), BEB on Hartree–Fock's levels is off by a mean of 1.54 Å² (20.6%), and it misses the limits that were set beforehand (20% in values, 50% in their differences, and 85% of those with the right sign). Its mean signed error is -9.8%, and its largest is 3.71 Å². Its differences between related molecules are 38% off, and 10 of the 11 that are clearly not zero have the right sign. On those 13, BEB on G₀W₀'s levels is off by 22.7%, and misses the limits too. On 7 more (alcohols, oxides of nitrogen and C2H2), which are too few to judge, the two are off by 12.5% and 20.6%, or 16.1% and 19.5% with a rough value for SiMe4.", "The rates, and the cross sections away from the peak, aren't checked.", "On 240 measured photoelectron bands up to 20 eV, of 50 small closed-shell molecules with no metal (matched in order), G₀W₀ is off by a mean of 0.24 eV (1.6%) and at most 1.0 eV, which passes the limit of 3% that was set beforehand. On 58 measured first bands of closed shells, many with heavy atoms, G₀W₀ is off by a mean of 0.15 eV (1.3%) and at most 0.5 eV, which passes the limit of 3% that was set beforehand. Radicals' aren't checked.", "On 16 measured polarisabilities (of hydrides, halides, three metallocenes and OsO4), ωB97M-V is off by a mean of 0.31 Å³ (3.6%), which passes the limit of 6% that was set beforehand, as do its trends. It had no case like this one, so this counts as unchecked."], "vertical_ionisation_energy_eV": {"ωB97M-V": 7.21, "PBE0-D3(BJ)": 7.2, "r²SCAN-D4": 7.26, "B2GP-PLYP-D3(BJ)": 7.08, "CCSD(T)": 7.21}, "Hartree–Fock_orbitals_[binding_eV,kinetic_eV,electrons]": [[7.8, 15.5, 1, "moved to the ionisation energy"], [9.6, 17.8, 1], [9.8, 18.8, 1], [10.4, 26.7, 1], [10.9, 27.0, 1], [11.1, 24.2, 1], [11.4, 27.8, 1], [11.5, 22.4, 1], [11.7, 29.2, 1], [14.6, 25.2, 1], [15.0, 26.6, 1], [15.2, 33.9, 2], [16.7, 31.7, 2], [17.2, 25.9, 2], [18.3, 19.9, 1], [18.9, 20.4, 1], [20.8, 34.2, 2], [21.9, 29.7, 1], [22.3, 26.1, 1], [28.2, 40.1, 4], [305.7, 435.9, 8]], "BEB_cross_section_Å²": {"8 eV": 0.175, "10 eV": 0.668, "12 eV": 1.71, "15 eV": 3.65, "20 eV": 6.73, "30 eV": 11.0, "50 eV": 14.0, "70 eV": 14.3, "100 eV": 13.5, "200 eV": 10.3, "500 eV": 5.85, "1000 eV": 3.5}, "its_peak": {"eV": 64, "Å²": 14.4}, "BEB_rate_coefficient_for_Maxwellian_electrons_m³_per_s": {"kT = 2 eV": {"value": 9.6e-16, "with_the_methods'_highest_and_lowest_ionisation_energies": [9.4e-16, 1e-15]}, "kT = 3 eV": {"value": 5.5e-15, "with_the_methods'_highest_and_lowest_ionisation_energies": [5.4e-15, 5.7e-15]}, "kT = 5 eV": {"value": 2.7e-14, "with_the_methods'_highest_and_lowest_ionisation_energies": [2.7e-14, 2.8e-14]}, "kT = 10 eV": {"value": 1.2e-13, "with_the_methods'_highest_and_lowest_ionisation_energies": [1.2e-13, 1.2e-13]}}, "on_G₀W₀'s_levels": {"G₀W₀_levels_[binding_eV,kinetic_eV,electrons,make-up]": [[7.3, 16.6, 1, "75% Sb 5p, 25% C 2p"], [9.4, 19.3, 1, "47% Sb 5p, 22% C 2p"], [9.6, 20.1, 1, "46% Sb 5p, 25% C 2p"], [10.1, 27.7, 1, "98% C 2p"], [10.5, 28.1, 1, "98% C 2p"], [10.6, 25.0, 1, "90% C 2p"], [10.9, 29.0, 2, "56% C 2p, 21% Sb 5p"], [11.1, 22.9, 1, "81% C 2p"], [13.9, 26.8, 2, "48% C 2p, 34% H 1s"], [13.9, 34.9, 2, "64% C 2p, 29% H 1s"], [15.3, 32.1, 2, "67% C 2p, 24% H 1s"], [15.8, 26.0, 2, "68% C 2p, 25% H 1s"], [16.9, 21.2, 2, "50% C 2p, 25% Sb 5s"], [18.7, 35.3, 2, "33% C 2s, 32% H 1s"], [19.6, 27.2, 2, "31% C 2p, 28% C 2s"], [24.2, 40.3, 4, "65% C 2s"], [279.7, 435.4, 8, "99% C 1s", "DFT's"]], "BEB_cross_section_Å²": {"8 eV": 0.133, "10 eV": 0.634, "12 eV": 1.88, "15 eV": 4.01, "20 eV": 7.55, "30 eV": 12.3, "50 eV": 15.5, "70 eV": 15.7, "100 eV": 14.8, "200 eV": 11.2, "500 eV": 6.33, "1000 eV": 3.78}, "its_peak": {"eV": 63, "Å²": 15.8}, "BEB_rate_coefficient_for_Maxwellian_electrons_m³_per_s": {"kT = 2 eV": 9.9e-16, "kT = 3 eV": 5.9e-15, "kT = 5 eV": 3e-14, "kT = 10 eV": 1.3e-13}, "agreement": "Its first level, at 7.34 eV, is 2% above ωB97M-V's vertical ionisation energy without its spin–orbit shift. Its peak is 10% above that on Hartree–Fock's levels, and its rate at kT = 3 eV is 7% above theirs."}, "in_ωB97M-V": {"dipole_moment_D": 0.54, "mean_polarisability_Å³": 14.8}, "atoms_in_ωB97X-D3(BJ)_Å": "Sb 0.000 0.000 0.000; C -3.019 -0.253 -0.215; C -1.882 -0.938 -0.095; H -3.986 -0.746 -0.264; H -3.033 0.833 -0.271; H -1.922 -2.025 -0.045; C 2.425 -1.808 0.278; C 1.096 -1.789 0.175; H 3.015 -0.894 0.276; H 2.982 -2.737 0.368; H 0.551 -2.731 0.183", "run_times": ["ωB97X-D3(BJ) relaxations of a neutral species, with its vibrations, and its single points in four functionals and with spin–orbit coupling, and its ions at that structure, its Hartree–Fock orbitals and its dipole in small fields, in PySCF (11 atoms): 834 s on 8 vCPUs (AMD EPYC).", "ωB97X-D3(BJ) single points of a neutral and its cation, with the neutral's Hartree–Fock orbitals and G0W0 levels, in PySCF (11 atoms): 89 s on 4 vCPUs (AMD EPYC)."]}